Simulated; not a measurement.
{"formula": "ScHf3Ti2", "space_group": "P-62m", "property": "magnetic ground state among collinear orders", "method": {"name": "r²SCAN", "program": "dft", "known_error": "On metals with no moment on V to Ni or in an f shell in our tests, it told rightly whether a magnet has a net moment or is an antiferromagnet in 4 of 7, gave moments to 7 of 18 that have no magnetic order, and made weak magnets' moments several times too large. Its competing phases and elements may have used any of our builds. Put on one zero, their energies agreed within 0.13 meV per atom in nine of ten, but about one magnetic run in fifty ended in another state."}, "notes": ["The moments are spins alone, and a site's is that within a sphere whose radius is about 0.4 of its atom's shortest bond.", "The values with spin–orbit coupling rest on a further run, with no atom moved and the spins started along c. All the others leave it out."], "caution": "Some of these results are doubtful; see the notes after them.", "structure": {"cell": {"a": 5.455, "c": 4.914}, "sites": [["Sc", "1a", 0, 0, 0], ["Hf", "3g", 0.348, 0, 0.5], ["Ti", "2c", "1/3", "2/3", 0]], "relaxed_in": "r²SCAN", "starting_structure": "a calculated one from the Open Quantum Materials Database"}, "values": {"magnetic_order": "antiferromagnetic", "kind_of_order_is_decided_in_this_method": true, "net_moment_μB_per_formula_unit": 0.0, "site_moments_μB": {"Ti": [0.84, -0.84]}, "with_spin_orbit": {"sizes_of_spin_moments_μB": {"Ti": 0.82}}, "without_it_on_the_same_k_points": {"sizes_of_spin_moments_μB": {"Ti": 0.84}}, "list_of_orders": [{"order": "the ground state's order (spins opposed in all of the Ti–Ti pairs at 3.15 Å)", "energy_meV_per_magnetic_atom": -9.1}, {"order": "no moments", "energy_meV_per_magnetic_atom": 0}]}, "ground_state": {"method": "r²SCAN", "program": "dft", "energy_above_hull_meV_per_atom": 49}, "notes_on_the_results": {"notes": ["By their coarse meshes of k-points, the list's energies can be several meV off.", "Spins are opposed in all of the Ti–Ti pairs at 3.15 Å. The spins form alternating (100) layers, 1.6 to 3.1 Å apart. DFT often gives a metal weak moments that the real one lacks, so this one's may not be real.", "This is the lowest state found from 11 collinear starts. The list's distances and energies, per Ti, are from rougher runs with fewer k-points, on the structure relaxed from parallel spins. With the two compared states relaxed and with the full k-points, this state lies 10.3 meV per Ti below the state without moments."]}}